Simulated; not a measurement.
{"material": "amorphous SiO₂/largely crystalline HfO₂ with an oxide layer of 50% Dy and 50% Po", "family": "dipole layers between amorphous silica and largely crystalline hafnia", "design": {"dopant": "Dy", "codopant": "Po", "share": 50}, "added_cations_1e14_per_cm2": {"Dy": 3.63, "Po": 3.63}, "method": "Learned potentials made this structure. NEP89 quenched the two films, and PET-MAD relaxed them, and then, with every mass set to 25 u, melted the middle of the stack at 5000 K, held it at 3200 K for 4.5 ps, cooled it to 1400 K in 9 ps and then to 100 K, and relaxed it. r²SCAN in our DFT code at 500 eV (PAW, Γ point, dipole correction) then relaxed it for up to 12 steps, towards 0.12 eV/Å. Atoms tagged 0 stayed where the potentials put them, and those tagged 2 moved as one body. The undoped stacks' and crystalline oxides' values were calculated beforehand in our DFT code, with the same PAW files. A threshold shift is the vacuum step of a blank, which is the same stack with a layer of HfO₂, less this stack's. The learned potential is poor for open 4f shells, so it melted Y in place of Dy, and only the DFT relaxation tells the two apart. There Dy is trivalent, with its 4f electrons held in the core, so their levels are left out of the gap.", "check_against_measurements": "This method missed its check: for six elements, differences between mean shifts were 0.32 V off, where 0.25 was allowed and predicting no change gives 0.44. That supports a large change's direction, and not its size. The other quantities are unchecked. Measured with Dy alone, in other stacks: about −0.25 V from a 1 nm cap, of which an unknown share reached the interface (Van Elshocht et al., Journal of Vacuum Science and Technology B 27, 209, 2009). No measured shift was compared for Po.", "limits": "There is no silicon channel, gate metal or fixed charge, and the layer was put at the interface by hand. The potentials have no explicit long-range electrostatics. PET-MAD's energies favour large dipoles more than r²SCAN's do, so it probably exaggerates differences between layers. The slab's free faces can set its gap. The melt's height is fixed by an assumed volume for each oxide, which the added thickness mostly repeats.", "note": "This is one small glass. Its step scatters from glass to glass by 0.6 to 1.2 V, depending on the layer, so only the mean of many is a prediction. A state's shares are as our DFT code divides it among the atoms, and another division would give other shares.", "caution": "Some of these results are doubtful; see the notes after them.", "zero_of_the_shifts": "The blank only adds HfO₂ to HfO₂, which should shift nothing, yet its vacuum step lies 0.26 ± 0.05 V from that of the stack with no layer, for an unknown cause. So the zero of these shifts is unsure by about that much, and those from the blank were mostly more negative than the measured ones.", "threshold_shift_of_all_cells_V": {"mean": -0.681, "standard_error": 0.073, "cells": 126, "mean_from_the_stack_with_no_layer": -0.402}, "r2SCAN": {"vacuum_step_hafnia_less_silica_eV": -1.983, "slab_gap_eV": 3.348, "highest_filled_state_shares": {"O": 0.93, "Si": 0.0, "Hf": 0.01, "Po": 0.02, "Dy": 0.04}, "lowest_empty_state_shares": {"O": 0.49, "Si": 0.0, "Hf": 0.12, "Po": 0.38, "Dy": 0.01}, "threshold_shift_V": 0.361, "largest_force_left_eV_per_angstrom": 0.064, "dopants": {"Dy": {"effective_coordination_number": 5.73, "oxygen_bond_angstrom": 2.27, "share_of_its_oxygens_on_Si": 0.05, "share_of_its_oxygens_on_Hf": 0.9}, "Po": {"effective_coordination_number": 3.71, "oxygen_bond_angstrom": 2.075, "share_of_its_oxygens_on_Si": 0.24, "share_of_its_oxygens_on_Hf": 0.71}}, "Si_O_Si_bridges": 44, "oxygens_on_one_Si": 9, "O_O_bonds": 0}, "structure_from_the_learned_potentials": {"cell_angstrom": [10.5, 10.5, 29.0], "elements": "O Si O Si O O O Si Si Si Si O O O O O O O Si O O O O O O O O Si Si O O O Si Si Si Si O O O O O Si O Si Si O O Si O O O Si Si Si O O Si O O O O O O O O O O Si Si O O Si O O O O Hf O Hf O Hf O O O O O O O Hf O O O O Hf O Hf Hf Hf Hf Hf O O O O O O O O Hf Hf O O O O O O O O Hf Hf O O Hf O Hf O O Hf O Hf O Hf O O Hf O Hf O Hf Hf O Hf O O Po O Po Dy O O O O O O Dy O Dy O O Dy O Po Po O O O", "tags": "1110001101110111100011001101110100101100111100011110000000010000010000011221121111111212211212212211222212111121112221121222222221121121221211221111111111111111111111", "positions_angstrom": [[8.282, 6.284, 11.818], [3.628, 2.268, 11.744], [6.973, 1.959, 10.222], [8.991, 2.382, 6.238], [5.299, 9.043, 7.137], [9.316, 6.219, 5.152], [3.875, 7.191, 11.774], [10.495, 0.97, 10.701], [4.609, 7.704, 7.72], [1.333, 3.854, 11.026], [6.726, 2.364, 11.78], [1.387, 0.23, 10.187], [9.418, 9.768, 7.5], [4.699, 6.429, 14.193], [7.215, 5.24, 9.711], [1.904, 6.932, 10.073], [4.0, 5.386, 9.603], [3.86, 3.095, 8.025], [1.38, 1.75, 6.597], [6.755, 5.609, 5.145], [2.644, 3.554, 12.024], [4.414, 7.835, 9.316], [10.026, 8.776, 5.151], [5.055, 3.831, 5.886], [7.58, 3.738, 11.942], [9.21, 0.9, 9.642], [8.08, 2.36, 7.592], [3.504, 6.835, 10.233], [0.311, 6.857, 10.512], [0.04, 7.452, 12.076], [10.437, 7.407, 7.35], [8.361, 1.709, 16.015], [5.292, 5.45, 5.818], [2.692, 6.386, 6.169], [2.614, 0.871, 9.293], [8.342, 5.941, 8.778], [5.784, 5.585, 11.965], [9.802, 5.856, 9.599], [0.071, 2.704, 6.51], [8.96, 0.892, 5.534], [1.855, 4.051, 9.502], [5.182, 6.9, 12.72], [0.716, 5.208, 11.673], [10.457, 0.121, 13.719], [9.948, 10.167, 6.001], [8.339, 5.241, 7.337], [8.464, 3.611, 5.319], [7.767, 1.367, 8.927], [10.048, 0.268, 12.126], [6.273, 8.089, 12.826], [5.148, 2.748, 11.978], [4.161, 2.634, 6.503], [5.199, 0.071, 7.652], [8.218, 5.172, 5.718], [0.951, 0.298, 5.999], [2.693, 2.35, 5.832], [10.4, 7.28, 5.719], [2.547, 5.174, 7.262], [3.906, 0.121, 8.63], [10.323, 8.367, 9.78], [8.208, 7.57, 8.619], [5.4, 6.366, 7.185], [3.919, 6.022, 5.135], [6.625, 0.3, 8.36], [1.715, 1.569, 8.16], [3.408, 1.902, 10.222], [4.995, 1.237, 6.526], [9.597, 8.398, 8.349], [3.162, 4.442, 8.59], [3.12, 7.67, 7.063], [1.366, 6.71, 5.317], [7.21, 5.189, 11.343], [8.706, 6.034, 18.834], [1.847, 9.801, 23.861], [1.848, 6.303, 23.865], [7.548, 8.266, 19.416], [3.793, 7.704, 19.65], [1.845, 2.8, 23.861], [6.366, 9.714, 18.401], [0.496, 4.612, 17.64], [4.23, 1.119, 19.798], [7.044, 1.318, 12.981], [5.91, 2.686, 15.715], [5.159, 8.034, 18.285], [10.466, 9.806, 20.105], [4.252, 4.553, 21.852], [8.073, 0.341, 18.647], [9.501, 4.559, 21.85], [2.998, 8.052, 23.437], [2.461, 7.9, 17.997], [8.672, 3.068, 19.184], [9.505, 8.051, 21.852], [2.197, 5.403, 14.461], [2.994, 1.051, 23.434], [6.772, 1.054, 22.048], [0.442, 6.148, 13.741], [0.412, 9.801, 22.332], [5.662, 6.303, 22.336], [2.606, 0.706, 14.473], [9.49, 7.96, 19.623], [9.498, 1.058, 21.849], [1.527, 4.553, 22.047], [9.538, 9.805, 23.8], [9.536, 2.805, 23.801], [3.081, 5.845, 19.19], [9.54, 6.303, 23.807], [2.964, 9.917, 19.57], [3.365, 2.794, 18.898], [8.968, 10.302, 16.665], [10.119, 4.579, 19.434], [6.776, 4.554, 22.046], [5.94, 4.617, 18.355], [0.278, 6.4, 20.2], [0.442, 1.524, 14.392], [4.248, 1.052, 21.851], [7.099, 6.302, 23.864], [4.289, 9.804, 23.809], [2.612, 0.397, 16.655], [6.508, 0.957, 14.886], [8.243, 1.053, 23.433], [9.199, 10.039, 14.605], [4.289, 6.3, 23.805], [8.248, 8.052, 23.436], [1.532, 8.052, 22.045], [2.994, 4.55, 23.435], [7.096, 2.805, 23.862], [6.779, 8.051, 22.047], [5.658, 2.804, 22.335], [7.098, 9.801, 23.862], [9.638, 1.245, 19.625], [5.361, 6.325, 20.238], [5.66, 9.802, 22.336], [0.398, 2.79, 20.207], [3.875, 4.621, 16.395], [0.409, 2.803, 22.332], [7.158, 7.03, 16.738], [8.246, 4.553, 23.435], [1.523, 1.052, 22.045], [4.415, 4.414, 19.701], [0.411, 6.304, 22.336], [5.475, 2.706, 20.302], [6.731, 6.545, 18.497], [4.254, 8.058, 21.854], [4.286, 2.802, 23.804], [1.598, 9.771, 18.002], [2.645, 2.65, 15.103], [8.412, 8.147, 12.585], [2.142, 5.962, 16.889], [1.298, 9.738, 13.964], [0.661, 6.927, 15.65], [5.502, 9.98, 20.234], [9.708, 8.588, 17.653], [9.01, 7.2, 14.214], [8.379, 4.246, 16.674], [3.956, 2.288, 16.78], [10.366, 1.064, 17.695], [10.272, 3.04, 15.839], [6.994, 9.999, 16.377], [0.355, 2.539, 11.012], [9.111, 6.335, 16.277], [4.608, 0.539, 14.951], [3.941, 4.463, 14.355], [7.212, 2.955, 17.577], [3.201, 1.04, 12.65], [5.168, 0.838, 18.055], [9.949, 4.708, 14.582]]}, "structure_after_r2SCAN": {"cell_angstrom": [10.5, 10.5, 29.0], "elements": "O Si O Si O O O Si Si Si Si O O O O O O O Si O O O O O O O O Si Si O O O Si Si Si Si O O O O O Si O Si Si O O Si O O O Si Si Si O O Si O O O O O O O O O O Si Si O O Si O O O O Hf O Hf O Hf O O O O O O O Hf O O O O Hf O Hf Hf Hf Hf Hf O O O O O O O O Hf Hf O O O O O O O O Hf Hf O O Hf O Hf O O Hf O Hf O Hf O O Hf O Hf O Hf Hf O Hf O O Po O Po Dy O O O O O O Dy O Dy O O Dy O Po Po O O O", "tags": "1110001101110111100011001101110100101100111100011110000000010000010000011221121111111212211212212211222212111121112221121222222221121121221211221111111111111111111111", "positions_angstrom": [[8.271, 6.309, 11.743], [3.615, 2.285, 11.694], [6.955, 2.014, 10.164], [8.991, 2.382, 6.238], [5.299, 9.043, 7.137], [9.316, 6.219, 5.152], [3.85, 7.198, 11.764], [10.492, 0.99, 10.629], [4.609, 7.704, 7.72], [1.318, 3.869, 10.988], [6.706, 2.39, 11.714], [1.39, 0.241, 10.169], [9.418, 9.768, 7.5], [4.757, 6.481, 14.16], [7.204, 5.222, 9.682], [1.905, 6.95, 10.03], [3.993, 5.376, 9.62], [3.86, 3.095, 8.025], [1.38, 1.75, 6.597], [6.755, 5.609, 5.145], [2.634, 3.571, 11.982], [4.427, 7.827, 9.318], [10.026, 8.776, 5.151], [5.055, 3.831, 5.886], [7.557, 3.758, 11.936], [9.201, 0.922, 9.598], [8.08, 2.36, 7.592], [3.497, 6.837, 10.22], [0.314, 6.87, 10.47], [0.026, 7.502, 12.008], [10.437, 7.407, 7.35], [8.31, 1.726, 15.8], [5.292, 5.45, 5.818], [2.692, 6.386, 6.169], [2.62, 0.874, 9.278], [8.342, 5.941, 8.778], [5.777, 5.619, 11.934], [9.808, 5.855, 9.574], [0.071, 2.704, 6.51], [8.96, 0.892, 5.534], [1.836, 4.06, 9.471], [5.19, 6.954, 12.675], [0.714, 5.234, 11.619], [10.438, 0.089, 13.584], [9.948, 10.167, 6.001], [8.339, 5.241, 7.337], [8.464, 3.611, 5.319], [7.758, 1.378, 8.895], [10.01, 0.247, 12.016], [6.269, 8.155, 12.717], [5.132, 2.771, 11.96], [4.161, 2.634, 6.503], [5.199, 0.071, 7.652], [8.218, 5.172, 5.718], [0.951, 0.298, 5.999], [2.693, 2.35, 5.832], [10.4, 7.28, 5.719], [2.547, 5.174, 7.262], [3.906, 0.121, 8.63], [10.326, 8.385, 9.768], [8.208, 7.57, 8.619], [5.4, 6.366, 7.185], [3.919, 6.022, 5.135], [6.625, 0.3, 8.36], [1.715, 1.569, 8.16], [3.41, 1.939, 10.172], [4.995, 1.237, 6.526], [9.597, 8.398, 8.349], [3.162, 4.442, 8.59], [3.12, 7.67, 7.063], [1.366, 6.71, 5.317], [7.197, 5.204, 11.308], [8.651, 6.099, 18.607], [1.834, 9.878, 23.592], [1.835, 6.38, 23.596], [7.511, 8.339, 19.144], [3.771, 7.796, 19.405], [1.833, 2.877, 23.592], [6.329, 9.784, 18.155], [0.444, 4.674, 17.431], [4.187, 1.186, 19.545], [7.041, 1.294, 12.857], [5.886, 2.786, 15.565], [5.122, 8.109, 18.022], [10.45, 9.871, 19.846], [4.239, 4.63, 21.583], [8.024, 0.431, 18.413], [9.489, 4.635, 21.581], [2.985, 8.128, 23.168], [2.438, 7.987, 17.769], [8.6, 3.128, 19.035], [9.493, 8.127, 21.583], [2.225, 5.554, 14.307], [2.982, 1.128, 23.165], [6.76, 1.13, 21.779], [0.431, 6.225, 13.635], [0.399, 9.878, 22.063], [5.65, 6.379, 22.067], [2.542, 0.739, 14.362], [9.442, 8.018, 19.385], [9.486, 1.134, 21.58], [1.514, 4.63, 21.778], [9.526, 9.882, 23.531], [9.524, 2.882, 23.532], [3.049, 5.925, 18.978], [9.527, 6.379, 23.538], [2.902, 10.004, 19.359], [3.316, 2.859, 18.681], [8.938, 10.349, 16.44], [10.06, 4.635, 19.222], [6.764, 4.631, 21.777], [5.929, 4.659, 18.107], [0.246, 6.468, 19.935], [0.386, 1.49, 14.272], [4.236, 1.129, 21.582], [7.086, 6.379, 23.595], [4.276, 9.88, 23.54], [2.558, 0.465, 16.508], [6.46, 1.028, 14.751], [8.231, 1.13, 23.164], [9.168, 9.985, 14.42], [4.276, 6.377, 23.536], [8.236, 8.129, 23.166], [1.519, 8.129, 21.776], [2.982, 4.627, 23.166], [7.083, 2.881, 23.593], [6.766, 8.128, 21.778], [5.646, 2.881, 22.066], [7.085, 9.878, 23.593], [9.599, 1.325, 19.388], [5.336, 6.395, 19.974], [5.647, 9.878, 22.067], [0.389, 2.854, 19.941], [3.83, 4.663, 16.246], [0.396, 2.88, 22.063], [7.122, 7.039, 16.476], [8.234, 4.63, 23.166], [1.51, 1.129, 21.776], [4.385, 4.483, 19.447], [0.398, 6.38, 22.067], [5.456, 2.778, 20.03], [6.68, 6.613, 18.234], [4.241, 8.135, 21.585], [4.273, 2.879, 23.535], [1.533, 9.814, 17.802], [2.552, 2.719, 14.911], [8.386, 8.165, 12.489], [2.105, 6.028, 16.729], [1.28, 9.723, 13.855], [0.627, 7.012, 15.532], [5.462, 10.039, 19.977], [9.695, 8.657, 17.439], [8.97, 7.228, 14.107], [8.387, 4.236, 16.514], [3.905, 2.364, 16.56], [10.344, 1.116, 17.477], [10.25, 3.066, 15.683], [6.964, 10.017, 16.153], [0.341, 2.553, 10.985], [9.1, 6.314, 16.125], [4.555, 0.661, 14.85], [3.921, 4.564, 14.224], [7.164, 2.998, 17.4], [3.175, 1.028, 12.546], [5.165, 0.935, 17.819], [9.974, 4.753, 14.46]]}, "notes_on_the_results": {"known_limit": "Where our DFT code holds a lanthanide's 4f shell in the core, it uses pslibrary's PAW files with an added f projector. That projector was set by agreement with VASP, so a repeat in VASP isn't wholly independent. "}, "run_times": ["melt and quench of 2 cells with the learned potential PET-MAD, 64 runs (166 atoms): 2,064 to 7,037 s each on 4 vCPUs (AMD EPYC, Intel Xeon).", "r²SCAN relaxation in our DFT code, 128 runs (166 atoms): 518 to 2,985 s each on 16 vCPUs (AMD EPYC, Intel Xeon).", "HSE06 single point in our DFT code, 4 runs (166 atoms): 875 to 1,582 s each on 16 vCPUs (AMD EPYC, Intel Xeon)."]}